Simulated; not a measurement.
{"film": "amorphous Ga–Zn oxide (Ga:Zn = 1:2)", "defect": "one H in an oxygen vacancy", "method": "Plane-wave PAW DFT in VASP 6.6.1, with the potentials In_d, Ga_d_GW, Zn, O and H, at 450 eV, in a periodic amorphous cell of about 72 metal atoms, made self-consistent at the one k-point (¼, ¼, ¼). Each run begins with a rough one in PBEsol, which in a charged cell gives a BRMIX warning, as it starts from neutral atoms. Every run is a single point at a structure that r²SCAN relaxed in our DFT code, in a cell that a learned potential had quenched. A defect's structure is a minimum from a search about one site. It needn't be the lowest there, nor its charge the stable one. The cell has one defect for about 100 O, and a uniform background cancels any charge. Its O are matched to the perfect film's by the least movement, which also names any vacant site, and a distance from the defect is from the nearest of that site and its H. r²SCAN and LAK are meta-GGAs, and HSE06 is a screened hybrid. A quadrupole coupling, as NMR sees it, is C_Q = eQV_zz/h, where V_zz is the largest principal value in size of the electric field gradient at the nucleus, with the atoms at rest and no spin. η is that tensor's asymmetry, from 0 to 1, and near 1 the sign of C_Q means little. Q is 2.85783 for ²H, −25.58 for ¹⁷O, 772 for ¹¹⁵In, 107 for ⁷¹Ga and 122 for ⁶⁷Zn, in mb (Pyykkö, Mol. Phys. 116, 1328, 2018), the last good to 8%. The cores are frozen, so their polarisation is left out. The atoms described are any H, any hydroxyl's O, the nearest metal to any H on metal and, where electrons are trapped, the nearby metal or pair of metals whose spheres gain most s electrons in r²SCAN. Beside an H, those must also match the metals that hold the electrons in our DFT code. If that leaves no O or no metal, the most changed one is added, which is that within 4 Å whose 1s level the defect moves most, up or down. In, Ga and Zn count as bonded to O within 2.65, 2.35 and 2.5 Å, and to H within 2.45, 2.2 and 2.25, and H to O within 1.3.", "film's_making": "The film is modelled by 7 cubic, periodic and stoichiometric cells of 156 atoms, with no surface and no hydrogen of their own. A learned potential cooled each from a melt, at 30 K/ps from 1,900 to 700 K, at no pressure. Most compositions were cooled more slowly, but those like this one then tend to crystallise. 1 more of this film's cells was dropped for beginning to crystallise. r²SCAN relaxed the cells to zero pressure, though a cube keeps a shear stress of about 1 GPa, and aged them: it put a vacancy (neutral, and +2) or a proton at each O, or a hydride beside each metal atom, relaxed, undid that and relaxed again, and kept any form that was over 0.04 eV lower with no O–O or metal–metal bond. A wider search can still find lower ones. A sputtered or ALD film isn't made so, and its structure may differ.", "known_errors": "Against PySCF's r²SCAN with all electrons in 11 small molecules, the gradients at In, Ga and Zn were on average 10 to 12% too small with the usual potentials, and 2 to 4% with semicore ones, which free the next s and p shells. With either they were about 4% too small at O, and 3% too large at H. In four cells of amorphous InGaZnO₄, semicore potentials raised In's by 10%, Ga's by 9% and Zn's by 4%. No value here is corrected for that. In five defects' cells with the usual potentials, a cutoff of 600 eV or four k-points moved an element's in r²SCAN by under 1% on average. No larger cell was tried, and no second code has repeated a film.", "lab_check": "Against seven measured couplings of Zn, Ga and O in crystalline oxides and hydroxides, r²SCAN's median miss was 20%, which misses our bar of 15%, LAK's 20% and HSE06's 18%. r²SCAN's were 20 to 26% too small at three Ga, 43% at the one Zn, and up to 17% too large at three O. With semicore potentials, which we tried afterwards, its median miss was 18%. We found none at In or H, or in a film.", "series": "Quadrupole couplings: single H atoms in oxygen vacancies in amorphous Ga–Zn oxide (Ga:Zn = 1:2)", "cell": {"name": "cell 3, site 124", "atoms_with_no_defect": "Ga24 Zn48 O84", "side_Å": 12.61, "film's_density_g/cm³": 5.14}, "charge": "−1", "hydrogen_is": "H on metal", "metals_about_the_vacant_site_in_the_perfect_film": "GaZn3", "atoms_within_4_Å_of_the_defect_or_described_below,_by_their_numbers_in_this_cell,_xyz_in_Å": "the vacant site: -1.36 0.29 -0.76; H 155: 0.00 0.00 0.00; Zn 24: -0.79 0.57 1.25; Ga 17: -1.63 -0.56 -2.15; Zn 43: 0.84 1.07 -0.95; Zn 34: -3.13 0.08 -0.11; O 111: 0.27 0.02 -2.63; O 122: 1.51 -2.22 -0.03; O 128: 2.60 0.60 -0.33; O 149: -2.47 -0.48 1.65; O 74: -1.03 -2.44 -1.76; O 133: 0.20 0.50 2.91; O 124: -1.20 2.53 1.18; Ga 1: 2.81 -1.01 0.46; O 97: -1.53 2.16 -3.38; O 93: 0.76 3.04 -1.09; O 76: -3.87 1.94 0.69; Ga 21: 0.76 -2.87 -1.55; O 137: -2.30 -0.60 -3.92; Ga 11: -0.70 3.72 -0.14; Ga 14: -0.03 1.33 -3.96; Zn 32: 1.13 -2.89 1.87; O 92: -0.73 -2.54 2.53; Zn 52: -3.88 2.94 -1.01; O 90: -4.25 1.76 -2.59; O 110: -4.98 -0.61 -0.42; O 86: 2.65 -1.45 2.27; Zn 49: -2.50 -2.53 1.69; Zn 50: -0.59 -1.08 3.77; O 148: -2.26 4.16 -1.13", "about_this_form": ["Its H is bonded as at charge +1, and metals nearby trap the two further electrons. Except in Ga-rich films with no In, such forms nearly always lie over their site's form at +1 in HSE06, even with the Fermi level at the conduction edge."], "nuclei": [{"nucleus": "²H of atom 155", "is": "an H on metal", "neighbours_(and_how_many_O_each_metal_has)": "Zn at 1.59 Å (3 O), Zn at 1.65 Å (3 O); nearest O at 2.64 and 2.68 Å", "C_Q_MHz": {"r²SCAN": 0.072, "LAK": 0.074, "HSE06": 0.074}, "η": {"r²SCAN": 0.47, "LAK": 0.46, "HSE06": 0.48}}, {"nucleus": "¹⁷O of atom 137", "is": "the most changed O within 4 Å", "neighbours_(and_how_many_O_each_metal_has)": "Ga at 1.89 Å (3 O), Zn at 1.91 Å (4 O), Zn at 2.01 Å (4 O)", "from_the_defect_Å": 3.41, "in_the_perfect_film": "Ga at 1.82 Å (4 O), Zn at 1.93 Å (4 O), Zn at 2.10 Å (4 O)", "moved_from_there_Å": 0.09, "in_the_perfect_film_in_r²SCAN": {"C_Q_MHz": -4.83, "η": 0.85}, "C_Q_MHz": {"r²SCAN": 4.36, "LAK": 3.98, "HSE06": 4.54}, "η": {"r²SCAN": 0.75, "LAK": 0.8, "HSE06": 0.73}}, {"nucleus": "⁶⁷Zn of atom 24", "is": "the nearest metal to an H on metal", "neighbours": "O at 1.93, 2.00 and 2.01 Å; H at 1.59 Å; nearest metal Zn at 2.74 Å", "from_the_defect_Å": 1.59, "in_the_perfect_film": "O at 1.91, 1.99, 2.02 and 2.07 Å; nearest metal Zn at 2.62 Å", "moved_from_there_Å": 0.18, "in_the_perfect_film_in_r²SCAN": {"C_Q_MHz": 24.1, "η": 1.0}, "C_Q_MHz": {"r²SCAN": -11.7, "LAK": -12.0, "HSE06": -12.4}, "η": {"r²SCAN": 0.43, "LAK": 0.43, "HSE06": 0.44}}, {"nucleus": "⁷¹Ga of atom 17", "is": "a metal with a share of the trapped electrons", "neighbours": "O at 1.89, 2.01 and 2.04 Å; nearest metal Zn at 2.61 Å", "from_the_defect_Å": 1.65, "in_the_perfect_film": "O at 1.82, 1.87, 1.89 and 1.89 Å; nearest metal Zn at 2.89 Å", "moved_from_there_Å": 0.45, "s_electrons_gained_in_r²SCAN": 0.14, "in_the_perfect_film_in_r²SCAN": {"C_Q_MHz": -19.4, "η": 0.41}, "C_Q_MHz": {"r²SCAN": -27.1, "LAK": -28.7, "HSE06": -28.2}, "η": {"r²SCAN": 0.7, "LAK": 0.68, "HSE06": 0.69}}, {"nucleus": "⁶⁷Zn of atom 34", "is": "a metal with a share of the trapped electrons", "neighbours": "O at 1.96, 2.01 and 2.16 Å; nearest metal Ga at 2.61 Å", "from_the_defect_Å": 1.9, "in_the_perfect_film": "O at 1.91, 1.93, 1.97 and 2.20 Å; nearest metal Zn at 2.62 Å", "moved_from_there_Å": 0.41, "s_electrons_gained_in_r²SCAN": 0.05, "in_the_perfect_film_in_r²SCAN": {"C_Q_MHz": 21.2, "η": 0.75}, "C_Q_MHz": {"r²SCAN": 18.6, "LAK": 19.5, "HSE06": 19.3}, "η": {"r²SCAN": 0.5, "LAK": 0.51, "HSE06": 0.51}}], "other_atoms_within_4_Å": {"columns": "the atom (and its neighbours), its distance from the defect in Å, C_Q in MHz in the perfect film in r²SCAN, the same here in r²SCAN, LAK and HSE06, and η here in r²SCAN", "rows": ["Zn 43 (3 O and 1 H, was 4 O) 1.65 27.8 14.0 14.3 14.4 0.13", "O 111 (Ga2Zn2) 2.49 -1.49 -2.14 -2.04 2.19 0.99", "O 122 (Ga2Zn) 2.68 4.78 5.37 5.05 5.50 0.70", "O 128 (GaZn2) 2.69 5.43 4.42 4.11 4.59 0.94", "O 149 (Zn4) 2.77 -1.69 2.84 2.70 2.89 0.93", "O 74 (Ga3) 2.93 6.15 5.70 5.25 5.95 0.29", "O 133 (Zn4) 2.96 1.40 -1.04 -1.05 -1.04 0.39", "O 124 (Ga2Zn, was Ga2Zn2) 2.97 3.74 3.87 3.65 4.03 0.78", "Ga 1 (4 O) 3.03 -17.6 -17.4 -17.4 -18.3 0.63", "O 97 (Ga2Zn) 3.22 4.32 4.17 3.86 4.34 0.80", "O 93 (GaZn3) 3.32 2.85 2.65 2.53 2.75 0.77", "O 76 (GaZn3) 3.34 2.48 -2.74 -2.63 -2.83 0.88", "Ga 21 (4 O) 3.35 -12.6 11.1 11.1 11.4 0.76", "Ga 11 (4 O) 3.55 -3.9 -4.1 -4.1 -4.3 0.40", "Ga 14 (4 O) 3.62 18.4 14.0 14.0 14.5 0.79", "Zn 32 (5 O) 3.62 -10.4 -12.0 -12.3 -12.4 0.25", "O 92 (Zn4) 3.66 1.53 1.70 1.63 1.73 0.28", "Zn 52 (4 O) 3.67 -4.5 -6.6 -6.8 -6.8 0.75", "O 90 (Ga2Zn) 3.73 5.77 5.98 5.61 6.15 0.44", "O 110 (GaZn3) 3.75 -1.99 -2.07 -2.03 -2.06 0.44", "O 86 (GaZn3) 3.77 2.71 2.50 2.37 2.59 0.68", "Zn 49 (5 O) 3.91 20.0 22.5 23.0 22.7 0.74", "Zn 50 (4 O) 3.96 14.9 15.2 15.6 15.6 0.56", "O 148 (GaZn3) 3.98 -2.56 -2.71 -2.59 -2.82 0.25"]}, "run_times": ["r²SCAN ground state, with core levels and field gradients, in VASP, 2 runs (156 atoms): 485 to 493 s each on 16 vCPUs (AMD EPYC).", "LAK ground state, with core levels and field gradients, in VASP (156 atoms): 586 s on 16 vCPUs (AMD EPYC).", "HSE06 ground state, with core levels and field gradients, in VASP (156 atoms): 2,706 s on 16 vCPUs (AMD EPYC)."]}